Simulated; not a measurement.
{"formula": "C7H5NOS", "space_group": "P-1", "property": "spin–orbit splittings at the band edges", "method": {"name": "r²SCAN with spin–orbit coupling", "program": "dft", "known_error": "In our tests on 11 semiconductors with no atom heavier than tellurium, r²SCAN's split-off energies were typically 5% under the measured ones (in Carrier and Wei, arXiv:cond-mat/0403409), while its gaps are usually too narrow, and its spin splittings have had only one test against measurement (Sakano et al., arXiv:1205.3005)."}, "notes": ["The bands, and so the gap, were made self-consistent with spin–orbit coupling, with no atom moved.", "The crystal has an inversion, which with time reversal keeps every level twofold, so no band's spins are split.", "Coordinates of k are in the reciprocal axes of the conventional cell.", "The remaining notes are on the crystal's structure and ground state.", "In a crystal of molecules, the gap in r²SCAN+rVV10 was typically 35 to 45% narrower than by G₀W₀ in our tests."], "values": {"r²SCAN_gap_without_the_coupling_eV": 2.92, "r²SCAN_gap_with_the_coupling_eV": 2.92, "valence_top_at": "zone-boundary point k = (0, 0, 0.5)", "conduction_bottom_at": "zone-boundary point k = (0, 0, 0.5)", "valence_spin_splitting_meV": 0, "valence_spin_splitting_coefficient_α_eV_Å": 0, "conduction_spin_splitting_meV": 0, "conduction_spin_splitting_coefficient_α_eV_Å": 0}, "structure": {"cell": {"a": 6.853, "b": 7.898, "c": 11.899, "alpha": 100.39, "beta": 93.13, "gamma": 96.92}, "sites": [["C", "2i", 0.0133, 0.0059, 0.1783], ["C", "2i", 0.0256, 0.7278, 0.0549], ["C", "2i", 0.0729, 0.1298, 0.9093], ["C", "2i", 0.1976, 0.0013, 0.2326], ["C", "2i", 0.2087, 0.7221, 0.1081], ["C", "2i", 0.2078, 0.3204, 0.6959], ["C", "2i", 0.2373, 0.5204, 0.4123], ["C", "2i", 0.2663, 0.1017, 0.9533], ["C", "2i", 0.2749, 0.231, 0.5976], ["C", "2i", 0.293, 0.8582, 0.1966], ["C", "2i", 0.3265, 0.4607, 0.7669], ["C", "2i", 0.423, 0.5645, 0.3644], ["C", "2i", 0.4637, 0.288, 0.5697], ["C", "2i", 0.4902, 0.4786, 0.2639], ["H", "2i", 0.0429, 0.3735, 0.0147], ["H", "2i", 0.0607, 0.2807, 0.7187], ["H", "2i", 0.0976, 0.6355, 0.5551], ["H", "2i", 0.1837, 0.1213, 0.5442], ["H", "2i", 0.2639, 0.1081, 0.2992], ["H", "2i", 0.2899, 0.6139, 0.0816], ["H", "2i", 0.2723, 0.522, 0.8459], ["H", "2i", 0.3979, 0.3691, 0.2105], ["H", "2i", 0.4373, 0.8522, 0.2367], ["H", "2i", 0.4321, 0.8912, 0.9197], ["O", "2i", 0.1119, 0.3909, 0.3772], ["O", "2i", 0.3773, 0.1989, 0.0312], ["N", "2i", 0.219, 0.6429, 0.506], ["N", "2i", 0.3114, 0.9489, 0.8946], ["S", "2i", 0.1369, 0.8324, 0.7948], ["S", "2i", 0.4107, 0.8038, 0.5435]], "relaxed_in": "r²SCAN+rVV10", "starting_structure": "a measured one from the Crystallography Open Database"}, "ground_state": {"method": "r²SCAN+rVV10", "program": "dft", "energy_above_hull_meV_per_atom": 216, "magnetic_order": "none"}, "notes_on_the_results": {"notes": ["Without the coupling, the valence edge at the zone-boundary point k = (0, 0, 0.5) has three levels within 147 meV. With it, the second pair of levels there lies 126 meV lower than the first, and the third 147 meV lower. The closest fit to one threefold level has a split-off energy of 2.7 meV. That doesn't count as a value, since unrelated levels can fit so small an energy by chance.", "Without the coupling, the conduction edge isn't a threefold level that lies clear of the other bands, so it gets no split-off energy."]}, "run_times": {"this_property": ["r²SCAN single point, 2 runs (60 atoms): 9 s (18 k-points) and 31 s (72 k-points) on 16 vCPUs (Intel Xeon).", "r²SCAN single point with band energies, 2 runs (60 atoms, 18 k-points): 20 s (bands at 24 k-points) and 55 s (bands at 94 k-points) on 16 vCPUs (Intel Xeon).", "r²SCAN+SOC single point with band energies (60 atoms, 18 k-points, with a search for the band edges over many further k-points): 62 s on 16 vCPUs (Intel Xeon).", "Together these used 47 vCPU-minutes."]}}